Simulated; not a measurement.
{"formula": "Al2TiI2Br6", "space_group": "C2/m", "property": "magnetic ground state among collinear orders", "method": {"name": "r²SCAN+U+rVV10 (U = 1.4 eV on Ti)", "program": "dft", "known_error": "On oxides and halides with a U in our tests, it told rightly whether a magnet has a net moment or is an antiferromagnet in 158 of 184, missed measured ordered moments by 0.3 μB on average, and gave an order to 10 of 11 that really have none. Its competing phases and elements may have used any of our builds. Put on one zero, their energies agreed within 0.13 meV per atom in nine of ten, but about one magnetic run in fifty ended in another state."}, "notes": ["The moments are spins alone, and a site's is that within a sphere whose radius is about 0.4 of its atom's shortest bond.", "The values with spin–orbit coupling rest on a further run, with no atom moved and the spins started along c. All the others leave it out.", "In our tests on five chlorides and bromides, the gap in r²SCAN with a U was up to 1.5 eV too narrow."], "caution": "Some of these results are doubtful; see the notes after them.", "structure": {"cell": {"a": 13.709, "b": 8.237, "c": 6.617, "beta": 92.66}, "sites": [["Al", "4i", 0.1736, 0, 0.6354], ["Ti", "2a", 0, 0, 0], ["I", "4i", 0.1817, 0, 0.2505], ["Br", "4i", 0.3314, 0, 0.7547], ["Br", "8j", 0.083, 0.2197, 0.7519]], "relaxed_in": "r²SCAN+U+rVV10 (U = 1.4 eV on Ti)", "starting_structure": "a calculated one from the Open Quantum Materials Database"}, "values": {"magnetic_order": "antiferromagnetic", "kind_of_order_is_decided_in_this_method": true, "net_moment_μB_per_formula_unit": 0.0, "site_moments_μB": {"Ti": [1.63, -1.63]}, "with_spin_orbit": {"sizes_of_spin_moments_μB": {"Ti": 1.63}}, "without_it_on_the_same_k_points": {"sizes_of_spin_moments_μB": {"Ti": 1.63}}, "list_of_orders": [{"order": "the ground state's order (spins opposed in all of the Ti–Ti pairs at 6.62 Å and all at 8.00 Å)", "energy_meV_per_magnetic_atom": -2.1}, {"order": "spins opposed in all of the Ti–Ti pairs at 6.62 Å and half at 8.00 Å", "energy_meV_per_magnetic_atom": -2.1}, {"order": "spins opposed in all of the Ti–Ti pairs at 6.62 Å and none at 8.00 Å", "energy_meV_per_magnetic_atom": -2.1}, {"order": "spins opposed in none of the Ti–Ti pairs at 6.62 Å and all at 8.00 Å", "energy_meV_per_magnetic_atom": -0.1}, {"order": "parallel spins", "energy_meV_per_magnetic_atom": 0}]}, "ground_state": {"method": "r²SCAN+U+rVV10", "program": "dft", "energy_above_hull_meV_per_atom": 11}, "notes_on_the_results": {"notes": ["By their coarse meshes of k-points, the list's energies can be several meV off.", "The crystal's relaxation moved far from the starting structure.", "Spins are opposed in all of the Ti–Ti pairs at 6.62 Å and in all at 8.00 Å. With its spins parallel, the net moment is 2.00 μB per formula unit, which counts the spin outside the spheres too.", "This is the lowest state found from 11 collinear starts. The list's distances and energies, per Ti, are from rougher runs with fewer k-points, on the structure relaxed from parallel spins. With the full k-points, and relaxed only where that promised a gain, this state lies 2.1 meV per Ti below parallel spins. Relaxing this order promised next to no gain, so its structure is the one to which the parallel start relaxed. The list leaves out further states, from 0.0 up.", "The electrons with a U may settle in several states, and this is the lowest that a search found in this cell."]}}